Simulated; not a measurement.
{"film": "amorphous InGaZnO₄", "defect": "one added H", "method": "Plane-wave PAW DFT in VASP 6.6.1, with the potentials In_d, Ga_d_GW, Zn, O and H, at 450 eV, in a periodic amorphous cell of about 72 metal atoms, made self-consistent at the one k-point (¼, ¼, ¼). Each run begins with a rough one in PBEsol, which in a charged cell gives a BRMIX warning, as it starts from neutral atoms. Every run is a single point at a structure that r²SCAN relaxed in our DFT code, in a cell that a learned potential had quenched. A defect's structure is a minimum from a search about one site. It needn't be the lowest there, nor its charge the stable one. The cell has one defect for about 100 O, and a uniform background cancels any charge. Its O are matched to the perfect film's by the least movement, which also names any vacant site, and a distance from the defect is from the nearest of that site and its H. r²SCAN and LAK are meta-GGAs, and HSE06 is a screened hybrid. A shift is a core electron's binding energy, as XPS sees it, less its element's mean in the perfect cell. An initial-state shift has no hole, and is that of the depth of r²SCAN's 1s level, for the metals too. A shift with the hole comes from the cost in total energy of taking an electron from one atom's O 1s, In 3d, Ga 2p or Zn 2p shell and out of the cell, while the valence electrons relax, without spin, and the atoms and the other core electrons are held. That cost less the 1s level's depth is set against its mean over eight O, or two atoms of that metal, drawn at random from the perfect cell, and the difference is added to the initial-state shift. A defect's cell is aligned with the perfect one on the levels of the half of the atoms that lie furthest from the defect. The atoms described are any hydroxyl's O, the nearest metal to any H on metal and, where electrons are trapped, the nearby metal or pair of metals whose spheres gain most s electrons in r²SCAN. Beside an H, those must also match the metals that hold the electrons in our DFT code. If that leaves no O or no metal, the most changed one is added, which is that within 4 Å whose 1s level the defect moves most, up or down. In, Ga and Zn count as bonded to O within 2.65, 2.35 and 2.5 Å, and to H within 2.45, 2.2 and 2.25, and H to O within 1.3.", "film's_making": "The film is modelled by 8 cubic, periodic and stoichiometric cells of 168 atoms, with no surface and no hydrogen of their own. A learned potential cooled each from a melt, at 10 K/ps from 1,900 to 700 K, at no pressure. r²SCAN relaxed the cells to zero pressure, though a cube keeps a shear stress of about 1 GPa, and aged them: it put a vacancy (neutral, and +2) or a proton at each O, or a hydride beside each metal atom, relaxed, undid that and relaxed again, and kept any form that was over 0.04 eV lower with no O–O or metal–metal bond. A wider search can still find lower ones. A sputtered or ALD film isn't made so, and its structure may differ.", "known_errors": "An initial-state shift can have the wrong sign beside a defect: in our first 450 or so defects, r²SCAN's hole added 0.4 to 1.0 eV at a hydroxyl, and took 0.3 to 1.0 eV from a metal with trapped electrons, 0.2 ± 0.1 from a hydride's metal and 0.1 ± 0.2 from an O beside a vacancy. Beside a charged defect that was alone, with no free carriers, the shifts would be roughly 0.2 eV higher for each positive charge and lower for each negative one, which can be 100% of them, and that isn't added. The few drawn atoms leave the zero of the shifts with a hole unsure by about 0.04 eV, or 8% of a shift of 0.5 eV. In five defects' cells, a cutoff of 600 eV or four k-points moved r²SCAN's shifts by at most 0.01 eV, or 2% of their mean size. Between gases, such shifts were within about 5% of those of PySCF with all electrons, though each metal had only two or three gases. No larger cell was tried, and no second code has repeated a film.", "lab_check": "Against hydroxyls' measured O 1s shifts in eight crystalline hydroxides and oxyhydroxides, r²SCAN's were 14% (0.16 eV) off on average, mostly too small, which passes our bar of 25%. LAK's and HSE06's were 12% off. In amorphous InGaZnO₄, ZnGa₂O₄ and ZnAl₂O₄, seven separations of O 1s from a metal's line, less the same in that metal's own oxide, were 92% (0.23 eV) off in r²SCAN, which misses that bar, though the sources themselves scatter by 0.1 to 0.3 eV. The shifts of metal–metal bonds in GaSe and InSe had the right sign and were 33% too small, but are too few for a test. No shift at a vacancy or a hydride was checked.", "series": "XPS shifts: added H atoms in amorphous InGaZnO₄", "cell": {"name": "cell 3, site 109", "atoms_with_no_defect": "In24 Ga24 Zn24 O96", "side_Å": 12.92, "film's_density_g/cm³": 5.84}, "charge": "+1", "hydrogen_is": "a hydroxyl", "atoms_within_4_Å_of_the_defect_or_described_below,_by_their_numbers_in_this_cell,_xyz_in_Å": "H 168: 0.00 0.00 0.00; O 152: -0.42 0.86 -0.20; O 121: 0.33 -2.26 -0.40; Ga 26: 0.13 2.15 1.06; O 117: 2.21 -0.37 0.91; O 88: 1.31 -0.27 -2.10; Zn 50: -2.34 0.34 -0.85; O 89: -2.37 -0.77 0.96; Zn 70: 0.24 1.40 -2.28; Zn 55: 2.59 0.85 -0.51; O 154: 0.09 -1.58 2.49; Ga 47: 2.03 -2.13 0.39; Zn 54: -1.42 -0.26 2.61; O 162: -0.21 1.30 2.68; Ga 37: 0.49 -1.97 -2.21; In 22: -1.31 -2.74 0.86; O 119: 1.87 2.54 0.62; In 14: 1.56 -0.08 2.84; O 109: -1.54 0.70 -2.78; O 146: -0.56 3.19 -1.80; O 123: -0.96 3.61 1.10", "about_this_form": ["A wider search in r²SCAN has since found a lower form at this site and charge."], "atoms": [{"line": "O 1s of atom 152", "is": "a hydroxyl's O", "neighbours_(and_how_many_O_each_metal_has)": "Ga at 1.88 Å (4 O), Zn at 2.09 Å (5 O), Zn at 2.25 Å (5 O); H at 0.974 Å", "from_the_defect_Å": 0.97, "in_the_perfect_film": "Ga at 1.79 Å (4 O), Zn at 1.90 Å (5 O), Zn at 2.05 Å (5 O)", "moved_from_there_Å": 0.1, "initial-state_shift_in_r²SCAN_eV": 1.17, "of_which_the_change_from_the_perfect_film_eV": 1.9, "shift_with_the_hole_eV": {"r²SCAN": 1.91, "LAK": 2.05, "HSE06": 1.93}}, {"line": "Ga 2p of atom 26", "is": "the most changed metal within 4 Å", "neighbours": "O at 1.83, 1.83, 1.87 and 1.88 Å; nearest metal Ga at 2.96 Å", "from_the_defect_Å": 2.4, "in_the_perfect_film": "O at 1.79, 1.86, 1.86 and 1.90 Å; nearest metal Ga at 2.95 Å", "moved_from_there_Å": 0.14, "initial-state_shift_in_r²SCAN_eV": 0.49, "of_which_the_change_from_the_perfect_film_eV": 0.59, "shift_with_the_hole_eV": {"r²SCAN": 0.5, "LAK": 0.51, "HSE06": 0.52}}], "other_atoms_within_4_Å": {"columns": "the atom (and its neighbours), its distance from the defect in Å, its initial-state shift in r²SCAN, and the change in that from the perfect film, in eV", "rows": ["O 121 (InGa2) 2.32 0.30 0.17", "O 117 (InGaZn) 2.42 0.10 0.12", "O 88 (InGaZn2) 2.49 -0.07 0.06", "Zn 50 (5 O) 2.51 -0.01 0.13", "O 89 (In2Zn2) 2.67 -0.13 0.11", "Zn 70 (5 O) 2.69 -0.21 0.33", "Zn 55 (5 O) 2.77 0.22 0.15", "O 154 (In2Zn2) 2.95 -0.26 0.02", "Ga 47 (4 O) 2.97 -0.17 0.10", "Zn 54 (4 O) 2.98 0.15 0.04", "O 162 (InGaZn2) 2.99 0.77 0.10", "Ga 37 (4 O) 3.00 0.04 0.10", "In 22 (6 O) 3.15 0.28 0.09", "O 119 (InGaZn2) 3.21 0.34 0.19", "In 14 (5 O) 3.24 0.05 0.08", "O 109 (InZn3) 3.26 -0.34 0.31", "O 146 (InGaZn) 3.71 -0.42 0.27", "O 123 (InGa2) 3.90 0.64 0.18"]}, "initial-state_shifts_in_r²SCAN_of_the_cell's_95_O_other_than_a_hydroxyl's": {"mean_change_from_the_perfect_film_of_the_10_within_4_Å_eV": 0.15, "greatest_eV": {"here": 0.98, "at_the_same_sites_in_the_perfect_film": 1.0}, "number_over_+0.8_eV": {"here": 2, "at_the_same_sites_in_the_perfect_film": 2}}, "rough_addition_to_the_shifts_beside_the_defect_if_it_were_alone,_with_no_background_or_free_carriers,_as_a_point_charge_in_the_film's_calculated_static_permittivity_eV": 0.2, "mean_seconds_for_one_hole_on_16_vCPUs,_with_the_last_two_starting_from_r²SCAN's_orbitals": {"the start in PBEsol": 287, "r²SCAN": 490, "LAK": 506, "HSE06": 2730}, "run_times": ["r²SCAN ground state, with core levels and field gradients, in VASP, 2 runs (168 to 169 atoms): 440 to 1,059 s each on 16 vCPUs (AMD EPYC).", "single points with a core hole in r²SCAN, then LAK, then HSE06, in VASP, 2 runs (169 atoms): 3,509 to 4,520 s each on 16 vCPUs (AMD EPYC, Intel Xeon).", "LAK ground state, with core levels and field gradients, in VASP (169 atoms): 620 s on 16 vCPUs (AMD EPYC).", "HSE06 ground state, with core levels and field gradients, in VASP (169 atoms): 4,016 s on 16 vCPUs (AMD EPYC)."]}